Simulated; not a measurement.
{"formula": "Ca3BiO6", "space_group": "R-3", "property": "band gap", "method": {"name": "HSE06, without phonons or spin–orbit coupling", "program": "The DFT code, with its own PAW data", "known_error": "We have no test on such magnets, and in our tests on 44 magnetic insulators of 3d metals HSE06 missed the measured gap by 0.7 eV on average."}, "notes": ["HSE06 with spin–orbit coupling isn't set up here for magnets.", "Spin–orbit coupling, which is left out, may change this gap.", "The remaining notes are on the crystal's structure and ground state.", "Without a U, r²SCAN can turn an insulating oxide or halide with moments into a metal.", "r²SCAN can give a metal moments that are too large, or that the real one lacks, and can choose the wrong order."], "structure": {"cell": {"a": 9.63, "c": 11.329}, "sites": [["Ca", "18f", 0.0385, 0.2675, 0.2084], ["Bi", "3a", 0, 0, 0], ["Bi", "3b", 0, 0, 0.5], ["O", "18f", 0.0268, 0.1816, 0.8844], ["O", "18f", 0.0286, 0.2007, 0.4046]], "relaxed_in": "r²SCAN", "starting_structure": "a calculated one from the Alexandria database"}, "values": {"band_gap_eV": 0.17, "gap_type": null, "least_direct_gap_eV": null, "band_gap_with_spin_orbit_eV": null, "sizes_of_the_largest_moments_within_atomic_spheres_μB": {"O": 0.38}}, "ground_state": {"method": "r²SCAN", "program": "dft", "energy_above_hull_meV_per_atom": 86, "band_gap_eV": 0.0, "band_gap_with_spin_orbit_eV": 0.0, "magnetic_order": "ferromagnetic"}, "notes_on_the_results": {"notes": ["By itself the majority spin has a gap of 3.65 eV, and the minority spin one of 0.17.", "The band edges were sought over the whole zone, but the least direct gap wasn't.", "HSE06's state is the lowest that the DFT code found in a search among other orbitals, spin states and valences, in the ground state's cell and magnetic order.", "It lies 5.6 meV per atom below the state that HSE06 reaches without a search, which has no gap.", "Atoms of O whose moments are alike in size in r²SCAN, at about 0.16 μB, have from 0.01 to 0.38 μB in it.", "Its electrons have less symmetry than the structure, which wasn't relaxed in that state.", "A distortion would probably widen the gap.", "The search can miss a lower state, and doesn't try orders of the charges or orbitals that need a larger cell.", "The gap is from a k-mesh of 54 points, and is 3% narrower on one of 128."]}, "run_times": {"this_property": ["HSE06 single point (20 atoms, 54 k-points, spin-polarised): 74 s on 16 vCPUs (Intel Xeon).", "HSE06 search for a lower state of the electrons (20 atoms, 54 k-points, spin-polarised): 31 min on 16 vCPUs (Intel Xeon).", "HSE06 single point with a search for the band edges (20 atoms, 54 k-points, spin-polarised): 2.3 min on 16 vCPUs (Intel Xeon).", "HSE06 single point with a search for the band edges, on a denser k-mesh (20 atoms, 128 k-points, spin-polarised): 5.5 min on 16 vCPUs (Intel Xeon).", "Together these used 11 vCPU-hours."]}}